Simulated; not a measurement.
{"material": "amorphous SiO₂/largely crystalline HfO₂ with an oxide layer of 75% Pr and 25% Sr", "family": "dipole layers between amorphous silica and largely crystalline hafnia", "design": {"dopant": "Sr", "codopant": "Pr", "share": 75}, "added_cations_1e14_per_cm2": {"Pr": 5.44, "Sr": 1.81}, "method": "Learned potentials made this structure. NEP89 quenched the two films, and PET-MAD relaxed them, and then, with every mass set to 25 u, melted the middle of the stack at 5000 K, held it at 3200 K for 4.5 ps, cooled it to 1400 K in 9 ps and then to 100 K, and relaxed it. r²SCAN in our DFT code at 500 eV (PAW, Γ point, dipole correction) then relaxed it for up to 12 steps, towards 0.12 eV/Å. Atoms tagged 0 stayed where the potentials put them, and those tagged 2 moved as one body. The undoped stacks' and crystalline oxides' values were calculated beforehand in our DFT code, with the same PAW files. A threshold shift is the vacuum step of a blank, which is the same stack with a layer of HfO₂, less this stack's. The learned potential is poor for open 4f shells, so it melted La in place of Pr, and only the DFT relaxation tells the two apart. There Pr is trivalent, with its 4f electrons held in the core, so their levels are left out of the gap.", "check_against_measurements": "This method missed its check: for six elements, differences between mean shifts were 0.32 V off, where 0.25 was allowed and predicting no change gives 0.44. That supports a large change's direction, and not its size. The other quantities are unchecked. No measured shift was compared for Pr. Measured with Sr alone, in other stacks: the most negative of five caps of unknown dose (Kirsch et al., Applied Physics Letters, 2008), whose shifts were 0.25 to 0.6 V in size (Sivasubramani et al., VLSI Symposium 2007).", "limits": "There is no silicon channel, gate metal or fixed charge, and the layer was put at the interface by hand. The potentials have no explicit long-range electrostatics. PET-MAD's energies favour large dipoles more than r²SCAN's do, so it probably exaggerates differences between layers. The slab's free faces can set its gap. The melt's height is fixed by an assumed volume for each oxide, which the added thickness mostly repeats.", "note": "This is one small glass. Its step scatters from glass to glass by 0.6 to 1.2 V, depending on the layer, so only the mean of many is a prediction. A state's shares are as our DFT code divides it among the atoms, and another division would give other shares.", "caution": "Some of these results are doubtful; see the notes after them.", "zero_of_the_shifts": "The blank only adds HfO₂ to HfO₂, which should shift nothing, yet its vacuum step lies 0.26 ± 0.05 V from that of the stack with no layer, for an unknown cause. So the zero of these shifts is unsure by about that much, and those from the blank were mostly more negative than the measured ones.", "threshold_shift_of_all_cells_V": {"mean": -0.801, "standard_error": 0.067, "cells": 128, "mean_from_the_stack_with_no_layer": -0.536}, "r2SCAN": {"vacuum_step_hafnia_less_silica_eV": -1.788, "slab_gap_eV": 2.692, "highest_filled_state_shares": {"O": 0.92, "Si": 0.0, "Hf": 0.05, "Pr": 0.02, "Sr": 0.0}, "lowest_empty_state_shares": {"O": 0.42, "Si": 0.0, "Hf": 0.58, "Pr": 0.0, "Sr": 0.0}, "threshold_shift_V": 0.113, "largest_force_left_eV_per_angstrom": 0.079, "dopants": {"Pr": {"effective_coordination_number": 5.49, "oxygen_bond_angstrom": 2.426, "share_of_its_oxygens_on_Si": 0.48, "share_of_its_oxygens_on_Hf": 0.48}, "Sr": {"effective_coordination_number": 5.4, "oxygen_bond_angstrom": 2.571, "share_of_its_oxygens_on_Si": 0.5, "share_of_its_oxygens_on_Hf": 0.4}}, "Si_O_Si_bridges": 43, "oxygens_on_one_Si": 10, "O_O_bonds": 0}, "structure_from_the_learned_potentials": {"cell_angstrom": [10.5, 10.5, 30.0], "elements": "O O O Si O O O Si Si Si O O O O Si O O O O O O O O O O Si Si O O O Si Si O Si O O Si O O O Si Si Si O Si O O Si O O O O O O O O Si O Si O O Si Si O Si O Si Si O Si O O O Hf O O Hf O O Hf O O O Hf O O Hf Hf Hf O O Hf Hf O O O Hf Hf O O O O O O O Hf O Hf Hf Hf O O O O O O O Hf O O Hf O O Hf O Hf O O O Hf Hf O Hf O O O O O O O O Hf Hf O Pr Sr O O Pr Pr O O O Pr Pr O O Pr O O O Sr O", "tags": "1001110110101101100000101001101011100010000010100111001000101100001101112212211111121222211122112122221221111212122211112211211111112121122221211111111111111111111", "positions_angstrom": [[3.792, 6.106, 12.328], [8.244, 7.063, 5.434], [1.873, 1.411, 7.253], [2.839, 5.135, 11.487], [0.398, 2.518, 10.965], [2.109, 6.182, 10.466], [1.326, 9.439, 7.522], [7.771, 5.618, 11.49], [9.689, 2.457, 9.916], [7.905, 9.722, 8.729], [9.42, 1.319, 19.0], [9.821, 8.393, 6.712], [6.44, 6.103, 12.385], [5.389, 3.157, 13.142], [4.308, 3.884, 6.642], [2.642, 1.507, 11.662], [5.865, 2.887, 10.429], [9.495, 9.501, 9.058], [7.973, 9.884, 5.518], [5.726, 4.216, 5.918], [7.394, 2.097, 5.786], [3.8, 10.243, 7.747], [0.927, 2.176, 13.632], [7.485, 3.846, 7.835], [7.506, 5.78, 9.829], [7.238, 3.66, 6.222], [0.405, 1.994, 7.002], [1.87, 4.153, 12.348], [7.694, 4.031, 11.918], [1.698, 5.361, 7.989], [5.118, 7.017, 12.371], [2.68, 9.256, 8.37], [3.656, 4.095, 10.622], [2.936, 10.406, 11.434], [8.688, 1.284, 10.529], [7.784, 0.582, 7.848], [1.443, 4.853, 6.458], [3.001, 4.612, 5.948], [7.157, 9.741, 12.102], [8.394, 4.509, 5.444], [8.338, 4.94, 8.693], [3.43, 1.327, 7.642], [1.965, 6.646, 8.928], [0.536, 7.417, 8.985], [5.911, 9.473, 11.079], [4.382, 4.26, 8.246], [9.234, 4.0, 9.688], [0.031, 8.687, 8.114], [7.431, 8.528, 7.69], [2.509, 9.745, 9.954], [2.226, 9.628, 12.639], [4.628, 10.398, 11.524], [0.649, 3.451, 6.365], [0.347, 5.81, 5.655], [6.645, 9.806, 9.702], [4.195, 2.248, 6.555], [9.213, 5.822, 5.97], [9.158, 5.789, 7.597], [6.475, 2.953, 11.986], [9.852, 1.128, 6.122], [5.299, 7.981, 11.071], [1.478, 2.535, 12.16], [8.248, 0.815, 6.294], [3.086, 7.684, 8.309], [8.273, 8.459, 6.275], [10.147, 2.132, 8.397], [0.909, 7.272, 15.411], [4.519, 3.275, 9.583], [3.798, 1.894, 9.114], [8.327, 0.522, 12.002], [10.382, 8.452, 14.955], [5.009, 7.955, 13.694], [9.239, 1.148, 22.291], [5.315, 9.984, 22.992], [3.968, 2.629, 20.105], [4.042, 2.842, 24.189], [5.514, 6.305, 22.679], [6.278, 0.871, 18.829], [9.578, 7.997, 21.938], [3.124, 4.646, 20.134], [9.28, 3.892, 18.762], [9.464, 6.198, 20.149], [4.026, 5.461, 15.061], [2.935, 7.867, 23.935], [9.5, 8.153, 18.494], [1.147, 4.518, 22.496], [5.408, 2.771, 22.649], [7.869, 1.105, 23.827], [0.477, 6.514, 22.479], [9.168, 9.847, 20.348], [1.45, 4.646, 18.95], [0.45, 2.787, 18.634], [2.695, 4.52, 23.798], [3.496, 9.822, 24.384], [9.078, 3.967, 22.026], [7.296, 6.801, 21.63], [0.076, 2.716, 22.756], [2.495, 1.007, 20.517], [6.114, 8.253, 23.48], [6.963, 6.092, 24.176], [3.901, 4.425, 22.153], [6.429, 4.49, 22.272], [5.95, 6.398, 16.486], [8.829, 9.626, 23.789], [1.24, 8.462, 23.026], [4.269, 7.313, 15.494], [6.672, 4.869, 19.095], [7.588, 0.739, 20.307], [8.252, 4.536, 20.236], [8.09, 7.726, 23.35], [4.246, 4.576, 18.488], [9.238, 2.774, 24.308], [0.315, 2.757, 16.672], [1.564, 2.85, 24.361], [1.665, 6.276, 24.24], [1.219, 0.859, 22.82], [1.767, 1.002, 18.624], [8.172, 8.029, 20.181], [10.16, 10.374, 16.842], [1.519, 8.273, 18.802], [10.326, 9.955, 22.227], [3.968, 7.895, 22.277], [1.17, 9.977, 20.692], [5.656, 3.036, 18.853], [6.252, 0.162, 24.566], [5.495, 6.404, 18.401], [3.772, 9.923, 20.051], [1.097, 2.507, 20.775], [6.066, 2.833, 16.962], [3.15, 8.019, 20.096], [0.441, 6.582, 18.738], [2.356, 8.014, 15.699], [8.001, 4.418, 23.674], [6.838, 9.459, 21.127], [6.532, 1.043, 22.262], [1.749, 6.531, 20.736], [0.929, 6.248, 14.169], [6.762, 2.857, 24.157], [9.393, 6.151, 23.686], [3.918, 1.045, 22.313], [4.12, 6.133, 24.198], [0.086, 9.976, 18.719], [2.794, 1.241, 23.96], [5.39, 9.009, 16.089], [8.386, 1.879, 16.626], [0.078, 8.063, 12.403], [7.31, 0.306, 15.44], [3.995, 7.783, 18.243], [5.441, 0.118, 14.257], [4.342, 10.196, 17.616], [9.06, 6.358, 11.978], [6.838, 7.808, 18.774], [0.393, 6.381, 16.725], [1.254, 0.076, 14.867], [5.987, 4.327, 15.077], [3.478, 0.456, 15.563], [7.244, 1.614, 12.582], [0.075, 4.188, 14.785], [7.07, 2.746, 20.41], [8.408, 3.731, 15.241], [9.591, 10.44, 12.732], [8.152, 8.638, 16.305], [4.416, 6.319, 20.376]]}, "structure_after_r2SCAN": {"cell_angstrom": [10.5, 10.5, 30.0], "elements": "O O O Si O O O Si Si Si O O O O Si O O O O O O O O O O Si Si O O O Si Si O Si O O Si O O O Si Si Si O Si O O Si O O O O O O O O Si O Si O O Si Si O Si O Si Si O Si O O O Hf O O Hf O O Hf O O O Hf O O Hf Hf Hf O O Hf Hf O O O Hf Hf O O O O O O O Hf O Hf Hf Hf O O O O O O O Hf O O Hf O O Hf O Hf O O O Hf Hf O Hf O O O O O O O O Hf Hf O Pr Sr O O Pr Pr O O O Pr Pr O O Pr O O O Sr O", "tags": "1001110110101101100000101001101011100010000010100111001000101100001101112212211111121222211122112122221221111212122211112211211111112121122221211111111111111111111", "positions_angstrom": [[3.907, 6.122, 12.214], [8.244, 7.063, 5.434], [1.873, 1.411, 7.253], [2.872, 5.189, 11.455], [0.377, 2.555, 10.955], [2.111, 6.224, 10.465], [1.326, 9.439, 7.522], [7.792, 5.782, 11.46], [9.688, 2.491, 9.887], [7.905, 9.722, 8.729], [9.772, 2.083, 18.732], [9.821, 8.393, 6.712], [6.503, 6.352, 12.393], [5.438, 3.21, 13.152], [4.308, 3.884, 6.642], [2.662, 1.618, 11.591], [5.867, 2.962, 10.414], [9.495, 9.501, 9.058], [7.973, 9.884, 5.518], [5.726, 4.216, 5.918], [7.394, 2.097, 5.786], [3.8, 10.243, 7.747], [0.969, 2.296, 13.593], [7.485, 3.846, 7.835], [7.524, 5.845, 9.8], [7.238, 3.66, 6.222], [0.405, 1.994, 7.002], [1.859, 4.243, 12.316], [7.639, 4.212, 11.915], [1.698, 5.361, 7.989], [5.109, 7.182, 12.276], [2.68, 9.256, 8.37], [3.596, 4.085, 10.591], [2.939, 10.511, 11.367], [8.648, 1.335, 10.418], [7.784, 0.582, 7.848], [1.443, 4.853, 6.458], [3.001, 4.612, 5.948], [7.094, 9.872, 12.048], [8.394, 4.509, 5.444], [8.338, 4.94, 8.693], [3.43, 1.327, 7.642], [1.965, 6.646, 8.928], [0.536, 7.417, 8.985], [5.868, 9.539, 11.01], [4.382, 4.26, 8.246], [9.237, 4.032, 9.694], [0.031, 8.687, 8.114], [7.431, 8.528, 7.69], [2.471, 9.788, 9.937], [2.236, 9.782, 12.592], [4.616, 10.507, 11.413], [0.649, 3.451, 6.365], [0.347, 5.81, 5.655], [6.637, 9.877, 9.663], [4.195, 2.248, 6.555], [9.213, 5.822, 5.97], [9.158, 5.789, 7.597], [6.487, 3.08, 11.952], [9.852, 1.128, 6.122], [5.287, 8.042, 10.896], [1.487, 2.611, 12.11], [8.248, 0.815, 6.294], [3.086, 7.684, 8.309], [8.273, 8.459, 6.275], [10.147, 2.132, 8.397], [1.115, 7.67, 15.159], [4.503, 3.285, 9.577], [3.798, 1.894, 9.114], [8.309, 0.601, 11.877], [10.591, 8.862, 14.744], [4.92, 8.295, 13.418], [9.712, 1.96, 21.984], [5.789, 10.797, 22.685], [4.309, 3.416, 19.795], [4.515, 3.654, 23.883], [5.988, 7.118, 22.372], [6.849, 1.714, 18.546], [10.032, 8.799, 21.626], [3.48, 5.488, 19.86], [9.568, 4.628, 18.59], [9.814, 6.997, 19.838], [4.27, 5.981, 14.879], [3.408, 8.68, 23.629], [9.868, 8.926, 18.205], [1.62, 5.33, 22.19], [5.882, 3.584, 22.342], [8.342, 1.918, 23.521], [0.951, 7.327, 22.172], [9.655, 10.634, 20.08], [1.791, 5.422, 18.71], [0.771, 3.59, 18.386], [3.168, 5.333, 23.492], [3.969, 10.635, 24.078], [9.543, 4.776, 21.732], [7.735, 7.606, 21.304], [0.55, 3.529, 22.449], [2.937, 1.784, 20.121], [6.588, 9.066, 23.174], [7.437, 6.905, 23.87], [4.374, 5.238, 21.847], [6.903, 5.303, 21.965], [6.274, 6.847, 16.26], [9.302, 10.439, 23.483], [1.714, 9.275, 22.72], [4.485, 7.807, 15.362], [6.996, 5.677, 18.913], [8.087, 1.59, 20.051], [8.583, 5.376, 20.031], [8.563, 8.539, 23.044], [4.588, 5.381, 18.236], [9.711, 3.588, 24.002], [0.559, 3.495, 16.468], [2.037, 3.663, 24.055], [2.139, 7.089, 23.933], [1.692, 1.672, 22.514], [2.023, 1.795, 18.339], [8.57, 8.855, 19.853], [10.439, 11.061, 16.549], [1.878, 9.044, 18.382], [10.8, 10.768, 21.921], [4.442, 8.708, 21.971], [1.708, 10.657, 20.404], [6.003, 3.859, 18.627], [6.726, 0.975, 24.26], [5.884, 7.174, 18.128], [4.236, 10.753, 19.558], [1.499, 3.261, 20.501], [6.363, 3.598, 16.762], [3.493, 8.894, 19.662], [0.785, 7.336, 18.455], [2.536, 8.44, 15.435], [8.474, 5.231, 23.368], [7.312, 10.28, 20.822], [7.005, 1.856, 21.956], [2.121, 7.374, 20.395], [1.12, 6.636, 13.93], [7.236, 3.67, 23.851], [9.867, 6.964, 23.38], [4.392, 1.858, 22.007], [4.593, 6.946, 23.891], [0.482, 10.745, 18.412], [3.268, 2.054, 23.653], [5.894, 9.321, 15.589], [8.619, 2.528, 16.515], [0.144, 8.285, 12.225], [7.225, 0.954, 15.645], [4.362, 8.519, 17.803], [5.631, 0.534, 13.985], [5.321, 10.791, 17.252], [9.113, 6.481, 11.926], [7.181, 8.689, 18.43], [0.604, 6.89, 16.519], [1.613, 0.314, 14.804], [6.245, 4.831, 14.793], [3.86, 0.786, 15.443], [7.322, 1.756, 12.494], [0.273, 4.544, 14.457], [7.401, 3.557, 20.214], [8.602, 4.216, 14.952], [9.558, 10.501, 12.586], [8.471, 9.223, 16.001], [4.738, 7.186, 20.027]]}, "notes_on_the_results": {"known_limit": "Where our DFT code holds a lanthanide's 4f shell in the core, it uses pslibrary's PAW files with an added f projector. That projector was set by agreement with VASP, so a repeat in VASP isn't wholly independent. "}, "run_times": ["melt and quench of 2 cells with the learned potential PET-MAD, 64 runs (163 atoms): 2,326 to 5,967 s each on 4 vCPUs (AMD EPYC, Intel Xeon).", "r²SCAN relaxation in our DFT code, 128 runs (163 atoms): 181 to 1,067 s each on 16 vCPUs (AMD EPYC, Intel Xeon).", "HSE06 single point in our DFT code, 4 runs (163 atoms): 485 to 1,467 s each on 16 vCPUs (AMD EPYC, Intel Xeon)."]}